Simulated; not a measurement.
{"formula": "KTaO3", "space_group": "Pm-3m", "property": "the optical frequencies, with the atoms that move in each", "method": {"name": "lattice dynamics at Γ, starting from the crystal as relaxed in revPBE+D3", "program": "our DFT code", "run_in": "revPBE+D3", "as_run": ["Our DFT code calculated the vibrations at Γ by perturbation theory in revPBE+D3, for the relaxed crystal."], "in_general": "The harmonic frequencies at the zone centre of the primitive cell are calculated in the ground state's own method and magnetic order, for a metal or an insulator. They leave out the longitudinal shift, anharmonicity and the rest of the zone, so they can't show that a crystal is stable. Against 15 or more crystals' measurements, r²SCAN's and HSE06's highest frequency was typically 2 or 3% off, more if soft. Our DFT code gives the force constants, or VASP the forces on displaced atoms, from which our own scripts take them. The scripts impose the crystal's symmetry and the acoustic sum rule, and find the modes."}, "notes": ["Our DFT code calculated the vibrations at Γ by perturbation theory in revPBE+D3, for the relaxed crystal."], "caution": "Some of these results are doubtful; see the notes after them.", "structure": {"cell": {"a": 4.007}, "sites": [["K", "1a", 0, 0, 0], ["Ta", "1b", 0.5, 0.5, 0.5], ["O", "3c", 0, 0.5, 0.5]], "relaxed_in": "revPBE+D3", "starting_structure": "a measured one from the Crystallography Open Database"}, "values": {"lowest_optical_vibration_at_Γ_in_cm⁻¹": -33, "highest_vibration_at_Γ_without_the_longitudinal_shift_in_cm⁻¹": 521}, "notes_on_the_results": {"notes": ["Optical vibrations at Γ in cm⁻¹, each with the element that has the largest share of its kinetic energy: 33i (×3, 69% O), 186 (×3, 82% K), 264 (×3, 100% O), 521 (×3, 100% O). In a polar crystal these are the transverse frequencies.", "The lowest frequency is too near zero to tell whether the crystal would distort, since for such a vibration a real one under 44 cm⁻¹ can't be told from an imaginary one.", "With an imaginary vibration, no element's frequency in step with its copies is given, nor the root mean square of all."], "on_the_method": {"caveats": ["The lowest frequency is too near zero to tell whether the crystal would distort, since for such a vibration a real one under 44 cm⁻¹ can't be told from an imaginary one."]}}, "run_times": {"this_calculation": ["Our DFT code, revPBE+D3 DFPT Γ-point phonons with their ground state (5 atoms, 256 k-points): 9 s on 4 vCPUs (AMD EPYC)."]}}